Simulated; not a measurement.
{"formula": "CaPd2Ag10", "space_group": "Fmmm", "property": "vacancy", "of": {"defect": "Pd vacancy", "charge": 0}, "method": {"name": "r²SCAN supercell, relaxed in a fixed cell", "program": "dft", "known_error": "In 25 pure metals the vacancy's energy was 0.3 eV from the measured one on average and up to 1.1 eV off; no alloy or metallic compound was checked, and of magnetic compounds only two oxides, whose O vacancies were 0.3 and 0.9 eV too high."}, "notes": ["It is in a supercell of 52 atoms that repeats every 10.9 Å.", "In the compound the chemical potential of Pd is at most its element's, and wherever it is lower, the vacancy costs less by as much."], "values": {"formation_energy_with_its_atom_put_in_its_element_eV": 1.17, "the_same_with_no_atom_moved_eV": 1.33, "element_as": "fcc Pd (space group Fm-3m, ferromagnetic in r²SCAN, unlike the real metal; the moments lower that metal by about 10 meV per Pd atom)", "change_of_net_moment_muB": 0.0}, "structure": {"cell": {"a": 5.449, "b": 13.143, "c": 13.438}, "sites": [["Ca", "4a", 0, 0, 0], ["Pd", "8e", 0.25, 0.25, 0], ["Ag", "8d", 0.25, 0, 0.25], ["Ag", "16m", 0, 0.1093, 0.3921], ["Ag", "16m", 0, 0.1781, 0.172]], "relaxed_in": "r²SCAN", "starting_structure": "a calculated one from the Alexandria database"}, "ground_state": {"method": "r²SCAN", "program": "dft", "energy_above_hull_meV_per_atom": 56, "magnetic_order": "none"}, "notes_on_the_results": {"notes": ["Relaxing moves the nearest atoms: 8 Ag by 0.01 to 0.12 Å inwards; 2 Pd by 0.07 Å inwards.", "A learned potential (PET-OMat) gave DFT its first guess, and found no other low minimum by pushing the atoms around this vacancy."]}, "run_times": {"this_property": ["The learned potential PET-OMat, relaxations of a supercell with a vacancy (51 atoms, 1 defect position): 40 s on 16 vCPUs (AMD EPYC).", "r²SCAN relaxation in a fixed cell, 2 runs (16 k-points): 53 s (52 atoms, 4 steps) and 54 s (51 atoms, 3 steps) on 16 vCPUs (Intel Xeon).", "r²SCAN single point, 5 runs: from 31 s (51 atoms, 16 k-points) to 3.1 min (51 atoms, 144 k-points) on 16 vCPUs (Intel Xeon), summing to 10 min.", "r²SCAN single point (13 atoms, 64 k-points): 47 s on 4 vCPUs (Intel Xeon).", "Together these used 3.4 vCPU-hours.", "Its runs, timed or not, include those on the perfect crystal, but not any shared ones behind its element's energy."]}}